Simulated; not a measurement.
{"formula": "ScAuZn", "space_group": "Immm", "property": "orbital make-up of the electronic states", "method": {"name": "r²SCAN, with Löwdin's projections of the states", "program": "our DFT code", "known_error": "In our tests on 61 crystals, our DFT code and VASP agreed within 0.05 eV on a centre and 1 point on a share nine times in ten, but another choice of orbitals often changes a share by 10 to 60% of itself, and typically moves a centre by 0.1 eV, or by 0.3 for an early metal's d and 0.7 for a metal's p."}, "notes": ["Our DFT code projects the states on free atoms' orbitals, made orthogonal by Löwdin's method, and our own script averages over energy, so counts and shares are approximate.", "A shell's centre is the mean energy of the middle 80% of its filled states, over all its element's atoms, and its marks are the means around their 10% and 90% points. Its count includes its share of the bonds, so a formally empty shell has one too.", "In our tests against measurement (in arXiv:1505.05245 and arXiv:2007.11150), r²SCAN put the d states of Zn and Cd 1.6 to 3.2 eV too high.", "Energies are from the Fermi level, and states are counted down to −12 eV, or −17 for Sc 3d and Zn 3d. A shell may have gaps between its marks, so its centre is a mean and needn't be a level. Weight in a distant band can pull a mark far out, and the centre too.", "Densities of states are of both spins, and are converged to about 5%, except beside narrow peaks and in dips. Those at the Fermi level are averaged over about 0.1 eV, so beside a steep edge they take in its tail.", "The rest of the states lies in shells that aren't named, such as most elements' outer s, or in no orbital, as between the atoms. Most metals' empty p shells aren't projected on, so their neighbours' counts and shares take in part of that weight.", "The d shell of Sc is wide enough to take in part of the neighbours' states, so its weight in the filled states and at the Fermi level can be too high.", "These states are calculated without spin–orbit coupling, which would split Au 5d."], "values": {"filled_shells": {"Sc 3d": {"electrons_per_atom": 2.0, "centre_eV": -2.06, "lower_mark_eV": -6.0, "upper_mark_eV": -0.3}, "Au 5d": {"electrons_per_atom": 9.6, "centre_eV": -5.04, "lower_mark_eV": -6.4, "upper_mark_eV": -3.9}, "Zn 3d": {"electrons_per_atom": 10.0, "centre_eV": -7.41, "lower_mark_eV": -7.7, "upper_mark_eV": -6.6}}, "states_at_the_fermi_level_per_eV_per_atom": 0.42, "mean_states_per_eV_per_atom_in_ranges_from_the_fermi_level": {"−1.5 to 0 eV": 0.5, "−0.3 to 0 eV": 0.47, "0 to 0.3 eV": 0.43, "0 to 1.5 eV": 0.63}, "shares_at_the_fermi_level_percent": {"Sc 3d": 56, "Au 5d": 4, "Zn 3d": 1, "the rest": 39}, "states_at_the_fermi_level_per_eV_per_atom_of_its_element": {"Sc 3d": 0.7, "Au 5d": 0.052, "Zn 3d": 0.007}}, "structure": {"cell": {"a": 4.452, "b": 6.179, "c": 7.759}, "sites": [["Sc", "4g", 0, 0.2528, 0], ["Au", "4i", 0, 0, 0.3228], ["Zn", "4j", 0.5, 0, 0.1595]], "relaxed_in": "r²SCAN", "starting_structure": "a calculated one from the Alexandria database"}, "ground_state": {"method": "r²SCAN", "program": "our DFT code", "energy_above_hull_meV_per_atom": 34, "magnetic_order": "none"}, "notes_on_the_results": {"notes": ["Within 1.5 eV of the Fermi level the density of states, per eV and atom and averaged over about 0.1 eV, is highest (0.91) at +0.75 eV. It stays above half of that from +0.23 to +1.28 eV. Within 1.5 eV of the Fermi level it is lowest (0.29) at the lower end of that range.", "The remaining notes are on the crystal's structure and ground state.", "The crystal lies 34 meV per atom above another structure of this formula, one from OQMD in space group P-62m."]}, "run_times": {"this_property": ["Our DFT code, r²SCAN single point with density of states (6 atoms, 10×10×10 k-mesh, 18×18×18 k-mesh for the density of states): 37 s on 16 vCPUs (Intel Xeon)."]}}